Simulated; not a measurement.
{"formula": "Ni2AsSe3", "space_group": "P-3m1", "property": "band gap", "method": {"name": "HSE06, without phonons or spin–orbit coupling", "program": "dft", "known_error": "In our tests HSE06 closed several narrow gaps, of up to 0.3 eV, and an optical one of 0.75 eV. A zero can also be false where the real crystal has a lower symmetry."}, "notes": ["The calculation keeps the crystal's symmetry, so it could miss a gap that needs orbitals or charges to order, or atoms to pair."], "values": {"band_gap_eV": 0.0}, "structure": {"cell": {"a": 7.128, "c": 4.752}, "sites": [["Ni", "1a", 0, 0, 0], ["Ni", "3e", 0.5, 0, 0], ["As", "2d", "1/3", "2/3", 0.2661], ["Se", "6i", 0.1718, 0.8282, 0.7521]], "relaxed_in": "r²SCAN+rVV10", "starting_structure": "a calculated one from the Alexandria database"}, "ground_state": {"method": "r²SCAN+rVV10", "program": "dft", "energy_above_hull_meV_per_atom": 76, "band_gap_eV": 0.0, "magnetic_order": "none"}, "run_times": {"this_property": ["HSE06 single point with band energies (12 atoms, 72 k-points, bands at 10 k-points): 49 s on 16 vCPUs (AMD EPYC).", "HSE06 single point (12 atoms, 72 k-points): 18 s on 16 vCPUs (AMD EPYC).", "Together these used 18 vCPU-minutes."]}}